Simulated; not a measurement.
{"series": "Dopants on 1.56% of the Ge sites of Si₃Ge (1.9×10²⁰ cm⁻³)", "what_changes": "the dopant", "about": "These values are gathered from the members' own records, and the series may have further members that aren't given here. A pair of members is compared in the methods that have both. The methods disagree on it if two put it in opposite orders, each by more than any stated margin, and it's otherwise too close to tell if one is within that margin. Signs are counted likewise. A percentage is null where the mean size is within the margin. Agreement between methods doesn't show that they're right.", "quantities": [{"quantity": "free electrons for each dopant, with holes negative", "methods_and_checks": ["Plane-wave PAW calculations in VASP 6.6.1 (our patched build) of ordered supercells with the undoped lattice, on r²SCAN's structures (with rVV10 in a layered host), with no spin–orbit coupling. Our own script unfolds their bands onto the host's."], "members": [{"member": "B", "r²SCAN": -1.0, "TASK": -1.0, "LAK": -1.0}, {"member": "C", "r²SCAN": 0.0, "TASK": 0.0, "LAK": 0.0}, {"member": "N", "note": "It lowers its site's symmetry to the point group m. Another site or form lies close, and the other methods might prefer it. In r²SCAN, TASK and LAK it has a moment. In r²SCAN, TASK and LAK other states lie between the host's edges, so the cell's own gap is narrower.", "r²SCAN": 0.0, "TASK": 0.0, "LAK": 0.0}, {"member": "Al", "r²SCAN": -1.0, "TASK": -1.0, "LAK": -1.0}, {"member": "P", "r²SCAN": 1.0, "TASK": 1.0, "LAK": 1.0}, {"member": "Ga", "r²SCAN": -1.0, "TASK": -1.0, "LAK": -1.0}, {"member": "As", "r²SCAN": 1.0, "TASK": 1.0, "LAK": 1.0}, {"member": "In", "note": "In r²SCAN, TASK and LAK its effect on the Fermi level is uncertain. In r²SCAN, TASK and LAK it mixes so much with the band that its mass is rough.", "r²SCAN": -1.0, "TASK": -1.0, "LAK": -1.0}, {"member": "Sn", "r²SCAN": 0.0, "TASK": 0.0, "LAK": 0.0}, {"member": "Sb", "r²SCAN": 1.0, "TASK": 1.0, "LAK": 1.0}, {"member": "Te", "note": "In r²SCAN, TASK and LAK its carriers are neither clearly free nor clearly bound. In r²SCAN, TASK and LAK a band edge isn't well defined."}, {"member": "Bi", "r²SCAN": 1.0, "TASK": 1.0, "LAK": 1.0}], "agreement": {"margin": 0.15, "all methods": {"on_each_member's_sign": {"agree": 8, "disagree": 0, "too_close_to_tell": 3}, "on_each_pair's_order": {"agree": 40, "disagree": 0, "too_close_to_tell": 15}}, "TASK against r²SCAN": {"on_each_member's_sign": {"agree": 8, "disagree": 0, "too_close_to_tell": 3}, "on_each_pair's_order": {"agree": 40, "disagree": 0, "too_close_to_tell": 15}, "mean_difference": 0.0, "mean_absolute_difference_as_percent_of_the_mean_size": 0.0, "mean_absolute_difference_in_changes_between_members_as_percent_of_their_mean_size": 0.0}, "LAK against r²SCAN": {"on_each_member's_sign": {"agree": 8, "disagree": 0, "too_close_to_tell": 3}, "on_each_pair's_order": {"agree": 40, "disagree": 0, "too_close_to_tell": 15}, "mean_difference": 0.0, "mean_absolute_difference_as_percent_of_the_mean_size": 0.0, "mean_absolute_difference_in_changes_between_members_as_percent_of_their_mean_size": 0.0}}}, {"quantity": "the change in the gap between the host's band edges, at the undoped lattice, in eV", "methods_and_checks": ["Plane-wave PAW calculations in VASP 6.6.1 (our patched build) of ordered supercells with the undoped lattice, on r²SCAN's structures (with rVV10 in a layered host), with no spin–orbit coupling. Our own script unfolds their bands onto the host's. None of these functionals has the carriers' dynamical screening, which narrows a real doped crystal's gap, and only the hybrid has part of their exchange. The gap's narrowing by carriers missed our check: for Si in β-Ga₂O₃ and Zn in GaAs, HSE06 gave only about 12% of that inferred from measurements, and the meta-GGAs about 5%. For 11 isovalent dopants in tetrahedral hosts and In₂O₃, HSE06's change of gap, with the lattice free, always had the measured sign, and a median error of 0.02 eV, or 18% (15 to 34% in the meta-GGAs). It missed our check on the differences between one host's dopants. The array's shape matters. For 147 dopants in two shapes of cell, scaled to one concentration, r²SCAN's change of gap differed by a median of 0.012 eV (28% of it), and for one in ten by over 0.04 eV, or more than its own size. The edges are the host's own, at Γ and at M, and each is the mean of any states that the dopant splits, at one k-point of the cell. Its own states, a split-off one or another valley may lie further into the gap."], "members": [{"member": "B", "r²SCAN": 0.001, "TASK": -0.001, "LAK": -0.001}, {"member": "C", "r²SCAN": 0.005, "TASK": 0.006, "LAK": 0.003}, {"member": "N", "note": "It lowers its site's symmetry to the point group m. Another site or form lies close, and the other methods might prefer it. In r²SCAN, TASK and LAK it has a moment. In r²SCAN, TASK and LAK other states lie between the host's edges, so the cell's own gap is narrower.", "r²SCAN": -0.003, "TASK": -0.002, "LAK": -0.013}, {"member": "Al", "r²SCAN": -0.022, "TASK": -0.024, "LAK": -0.028}, {"member": "P", "r²SCAN": -0.02, "TASK": -0.03, "LAK": -0.024}, {"member": "Ga", "r²SCAN": -0.026, "TASK": -0.029, "LAK": -0.032}, {"member": "As", "r²SCAN": -0.031, "TASK": -0.042, "LAK": -0.035}, {"member": "In", "note": "In r²SCAN, TASK and LAK its effect on the Fermi level is uncertain. In r²SCAN, TASK and LAK it mixes so much with the band that its mass is rough.", "r²SCAN": -0.057, "TASK": -0.063, "LAK": -0.071}, {"member": "Sn", "r²SCAN": -0.008, "TASK": -0.01, "LAK": -0.009}, {"member": "Sb", "r²SCAN": -0.028, "TASK": -0.041, "LAK": -0.031}, {"member": "Te", "note": "In r²SCAN, TASK and LAK its carriers are neither clearly free nor clearly bound. In r²SCAN, TASK and LAK a band edge isn't well defined."}, {"member": "Bi", "r²SCAN": -0.059, "TASK": -0.081, "LAK": -0.072}], "agreement": {"margin": 0.01, "all methods": {"on_each_member's_sign": {"agree": 7, "disagree": 0, "too_close_to_tell": 4}, "on_each_pair's_order": {"agree": 40, "disagree": 0, "too_close_to_tell": 15}}, "TASK against r²SCAN": {"on_each_member's_sign": {"agree": 7, "disagree": 0, "too_close_to_tell": 4}, "on_each_pair's_order": {"agree": 40, "disagree": 0, "too_close_to_tell": 15}, "mean_difference": -0.00627, "mean_absolute_difference_as_percent_of_the_mean_size": 28.1, "mean_absolute_difference_in_changes_between_members_as_percent_of_their_mean_size": 32.0}, "LAK against r²SCAN": {"on_each_member's_sign": {"agree": 7, "disagree": 0, "too_close_to_tell": 4}, "on_each_pair's_order": {"agree": 40, "disagree": 0, "too_close_to_tell": 15}, "mean_difference": -0.00591, "mean_absolute_difference_as_percent_of_the_mean_size": 25.0, "mean_absolute_difference_in_changes_between_members_as_percent_of_their_mean_size": 20.7}}}, {"quantity": "the change in the gap once the lattice is free, in eV", "methods_and_checks": ["Plane-wave PAW calculations in VASP 6.6.1 (our patched build) of ordered supercells with the undoped lattice, on r²SCAN's structures (with rVV10 in a layered host), with no spin–orbit coupling. Our own script unfolds their bands onto the host's. None of these functionals has the carriers' dynamical screening, which narrows a real doped crystal's gap, and only the hybrid has part of their exchange. The gap's narrowing by carriers missed our check: for Si in β-Ga₂O₃ and Zn in GaAs, HSE06 gave only about 12% of that inferred from measurements, and the meta-GGAs about 5%. For 11 isovalent dopants in tetrahedral hosts and In₂O₃, HSE06's change of gap, with the lattice free, always had the measured sign, and a median error of 0.02 eV, or 18% (15 to 34% in the meta-GGAs). It missed our check on the differences between one host's dopants. The array's shape matters. For 147 dopants in two shapes of cell, scaled to one concentration, r²SCAN's change of gap differed by a median of 0.012 eV (28% of it), and for one in ten by over 0.04 eV, or more than its own size. The edges are the host's own, at Γ and at M, and each is the mean of any states that the dopant splits, at one k-point of the cell. Its own states, a split-off one or another valley may lie further into the gap. To that is added the undoped host's change of gap, in r²SCAN, under the strain that would free the doped cell."], "members": [{"member": "B", "r²SCAN": -0.008, "TASK": -0.01, "LAK": -0.01}, {"member": "C", "r²SCAN": -0.005, "TASK": -0.005, "LAK": -0.007}, {"member": "N", "note": "It lowers its site's symmetry to the point group m. Another site or form lies close, and the other methods might prefer it. In r²SCAN, TASK and LAK it has a moment. In r²SCAN, TASK and LAK other states lie between the host's edges, so the cell's own gap is narrower.", "r²SCAN": -0.012, "TASK": -0.011, "LAK": -0.022}, {"member": "Al", "r²SCAN": -0.022, "TASK": -0.024, "LAK": -0.028}, {"member": "Ga", "r²SCAN": -0.027, "TASK": -0.03, "LAK": -0.033}, {"member": "In", "note": "In r²SCAN, TASK and LAK its effect on the Fermi level is uncertain. In r²SCAN, TASK and LAK it mixes so much with the band that its mass is rough.", "r²SCAN": -0.055, "TASK": -0.061, "LAK": -0.069}, {"member": "Sn", "r²SCAN": -0.004, "TASK": -0.006, "LAK": -0.005}, {"member": "Te", "note": "In r²SCAN, TASK and LAK its carriers are neither clearly free nor clearly bound. In r²SCAN, TASK and LAK a band edge isn't well defined."}], "agreement": {"margin": 0.01, "all methods": {"on_each_member's_sign": {"agree": 4, "disagree": 0, "too_close_to_tell": 3}, "on_each_pair's_order": {"agree": 13, "disagree": 0, "too_close_to_tell": 8}}, "TASK against r²SCAN": {"on_each_member's_sign": {"agree": 4, "disagree": 0, "too_close_to_tell": 3}, "on_each_pair's_order": {"agree": 13, "disagree": 0, "too_close_to_tell": 8}, "mean_difference": -0.002, "mean_absolute_difference_as_percent_of_the_mean_size": 12.0, "mean_absolute_difference_in_changes_between_members_as_percent_of_their_mean_size": 12.8}, "LAK against r²SCAN": {"on_each_member's_sign": {"agree": 4, "disagree": 0, "too_close_to_tell": 3}, "on_each_pair's_order": {"agree": 13, "disagree": 0, "too_close_to_tell": 8}, "mean_difference": -0.00586, "mean_absolute_difference_as_percent_of_the_mean_size": 30.8, "mean_absolute_difference_in_changes_between_members_as_percent_of_their_mean_size": 28.0}}}, {"quantity": "the Fermi level's depth into the valence band, in eV", "methods_and_checks": ["Plane-wave PAW calculations in VASP 6.6.1 (our patched build) of ordered supercells with the undoped lattice, on r²SCAN's structures (with rVV10 in a layered host), with no spin–orbit coupling. Our own script unfolds their bands onto the host's. The rise of the absorption edge, or of the Fermi level over the valence edge, missed our check: for 10 donors in oxides and GaN, HSE06's was always above the measured one, by a median of 0.24 eV, or 82%, and the meta-GGAs' by 0.23 to 0.29 eV. It had the right order in 39 of the 41 pairs of one lab's samples that differ by over 0.05 eV. Between two shapes of cell, for 120 donors and acceptors in r²SCAN, the dopant's effect on the Fermi level differed by a median of 0.006 eV (2% of its depth), and for one in ten by over 0.04 eV (9%). Its effect on the mass differed by under 4% of the mass for nine in ten."], "members": [{"member": "B", "r²SCAN": 0.123, "TASK": 0.137, "LAK": 0.118}, {"member": "Al", "r²SCAN": 0.116, "TASK": 0.129, "LAK": 0.11}, {"member": "Ga", "r²SCAN": 0.117, "TASK": 0.13, "LAK": 0.111}, {"member": "In", "note": "In r²SCAN, TASK and LAK its effect on the Fermi level is uncertain. In r²SCAN, TASK and LAK it mixes so much with the band that its mass is rough.", "r²SCAN": 0.107, "TASK": 0.119, "LAK": 0.099}], "agreement": {"margin": 0.03, "all methods": {"on_each_member's_sign": {"agree": 4, "disagree": 0}, "on_each_pair's_order": {"agree": 0, "disagree": 0, "too_close_to_tell": 6}}, "TASK against r²SCAN": {"on_each_member's_sign": {"agree": 4, "disagree": 0}, "on_each_pair's_order": {"agree": 0, "disagree": 0, "too_close_to_tell": 6}, "mean_difference": 0.013, "mean_absolute_difference_as_percent_of_the_mean_size": 11.2, "mean_absolute_difference_in_changes_between_members_as_percent_of_their_mean_size": null}, "LAK against r²SCAN": {"on_each_member's_sign": {"agree": 4, "disagree": 0}, "on_each_pair's_order": {"agree": 0, "disagree": 0, "too_close_to_tell": 6}, "mean_difference": -0.00625, "mean_absolute_difference_as_percent_of_the_mean_size": 5.4, "mean_absolute_difference_in_changes_between_members_as_percent_of_their_mean_size": null}}}, {"quantity": "the holes' optical mass, in free electron masses", "methods_and_checks": ["Plane-wave PAW calculations in VASP 6.6.1 (our patched build) of ordered supercells with the undoped lattice, on r²SCAN's structures (with rVV10 in a layered host), with no spin–orbit coupling. Our own script unfolds their bands onto the host's. The masses missed our check against measured plasma energies: for 10 pairs of host and dopant, HSE06's median error was 32%, and the meta-GGAs' 19 to 34%. In HSE06, Mo in In₂O₃ got no mass, and counts as a miss. P in Ge was within 1%, Sn in In₂O₃ about 10% too light, C in GaAs 45% too heavy, and Nb in SrTiO₃ 65% too light. Two labs' masses for Al in ZnO themselves differ by a factor of 1.8. Between two shapes of cell, for 120 donors and acceptors in r²SCAN, the dopant's effect on the Fermi level differed by a median of 0.006 eV (2% of its depth), and for one in ten by over 0.04 eV (9%). Its effect on the mass differed by under 4% of the mass for nine in ten."], "members": [{"member": "B", "r²SCAN": 0.311, "TASK": 0.282, "LAK": 0.324}, {"member": "Al", "r²SCAN": 0.314, "TASK": 0.286, "LAK": 0.33}, {"member": "Ga", "r²SCAN": 0.311, "TASK": 0.283, "LAK": 0.327}, {"member": "In", "note": "In r²SCAN, TASK and LAK its effect on the Fermi level is uncertain. In r²SCAN, TASK and LAK it mixes so much with the band that its mass is rough.", "r²SCAN": 0.326, "TASK": 0.297, "LAK": 0.351}], "agreement": {"margin": 0.02, "all methods": {"on_each_member's_sign": {"agree": 4, "disagree": 0}, "on_each_pair's_order": {"agree": 0, "disagree": 0, "too_close_to_tell": 6}}, "TASK against r²SCAN": {"on_each_member's_sign": {"agree": 4, "disagree": 0}, "on_each_pair's_order": {"agree": 0, "disagree": 0, "too_close_to_tell": 6}, "mean_difference": -0.0285, "mean_absolute_difference_as_percent_of_the_mean_size": 9.0, "mean_absolute_difference_in_changes_between_members_as_percent_of_their_mean_size": null}, "LAK against r²SCAN": {"on_each_member's_sign": {"agree": 4, "disagree": 0}, "on_each_pair's_order": {"agree": 0, "disagree": 0, "too_close_to_tell": 6}, "mean_difference": 0.0175, "mean_absolute_difference_as_percent_of_the_mean_size": 5.5, "mean_absolute_difference_in_changes_between_members_as_percent_of_their_mean_size": null}}}, {"quantity": "the holes' optical mass over that of the undoped host's rigid bands with as many, less one, in %", "methods_and_checks": ["Plane-wave PAW calculations in VASP 6.6.1 (our patched build) of ordered supercells with the undoped lattice, on r²SCAN's structures (with rVV10 in a layered host), with no spin–orbit coupling. Our own script unfolds their bands onto the host's. Between two shapes of cell, for 120 donors and acceptors in r²SCAN, the dopant's effect on the Fermi level differed by a median of 0.006 eV (2% of its depth), and for one in ten by over 0.04 eV (9%). Its effect on the mass differed by under 4% of the mass for nine in ten."], "members": [{"member": "B", "r²SCAN": 1.0, "TASK": 1.0, "LAK": 1.0}, {"member": "Al", "r²SCAN": 2.0, "TASK": 2.0, "LAK": 3.0}, {"member": "Ga", "r²SCAN": 1.0, "TASK": 1.0, "LAK": 2.0}, {"member": "In", "note": "In r²SCAN, TASK and LAK its effect on the Fermi level is uncertain. In r²SCAN, TASK and LAK it mixes so much with the band that its mass is rough.", "r²SCAN": 6.0, "TASK": 6.0, "LAK": 9.0}], "agreement": {"margin": 8.0, "all methods": {"on_each_member's_sign": {"agree": 0, "disagree": 0, "too_close_to_tell": 4}, "on_each_pair's_order": {"agree": 0, "disagree": 0, "too_close_to_tell": 6}}, "TASK against r²SCAN": {"on_each_member's_sign": {"agree": 0, "disagree": 0, "too_close_to_tell": 4}, "on_each_pair's_order": {"agree": 0, "disagree": 0, "too_close_to_tell": 6}, "mean_difference": 0.0, "mean_absolute_difference_as_percent_of_the_mean_size": null, "mean_absolute_difference_in_changes_between_members_as_percent_of_their_mean_size": null}, "LAK against r²SCAN": {"on_each_member's_sign": {"agree": 0, "disagree": 0, "too_close_to_tell": 4}, "on_each_pair's_order": {"agree": 0, "disagree": 0, "too_close_to_tell": 6}, "mean_difference": 1.25, "mean_absolute_difference_as_percent_of_the_mean_size": null, "mean_absolute_difference_in_changes_between_members_as_percent_of_their_mean_size": null}}}, {"quantity": "the lattice's mean linear strain over the dopants' density, in Å³", "methods_and_checks": ["r²SCAN in VASP 6.6.1 (our patched build): the stress of an ordered supercell, relaxed at the undoped lattice, over the host's stiffness. Against measured lattices, for 17 dopants in Si, Ge, diamond, GaAs, GaSb and two oxides, the median error in the strain over the dopants' density was 0.25 Å³, or 9%, with every sign right, which passed our check. In those oxides, Nb's in SrTiO₃ was 1% too large, and Sn's in In₂O₃ 37% too small. It has no layered host."], "members": [{"member": "B", "r²SCAN": -7.09}, {"member": "C", "r²SCAN": -9.38}, {"member": "N", "note": "It lowers its site's symmetry to the point group m. Another site or form lies close, and the other methods might prefer it. In r²SCAN, TASK and LAK it has a moment. In r²SCAN, TASK and LAK other states lie between the host's edges, so the cell's own gap is narrower.", "r²SCAN": -7.04}, {"member": "Al", "r²SCAN": 1.05}, {"member": "Ga", "r²SCAN": 0.12}, {"member": "In", "note": "In r²SCAN, TASK and LAK its effect on the Fermi level is uncertain. In r²SCAN, TASK and LAK it mixes so much with the band that its mass is rough.", "r²SCAN": 3.25}, {"member": "Sn", "r²SCAN": 3.3}, {"member": "Te", "note": "In r²SCAN, TASK and LAK its carriers are neither clearly free nor clearly bound. In r²SCAN, TASK and LAK a band edge isn't well defined.", "r²SCAN": 2.77}]}, {"quantity": "the scattering potential for holes, in eV Å³", "methods_and_checks": ["Plane-wave PAW calculations in VASP 6.6.1 (our patched build) of ordered supercells with the undoped lattice, on r²SCAN's structures (with rVV10 in a layered host), with no spin–orbit coupling. Our own script unfolds their bands onto the host's. The array folds host states near the valence edge onto each other, and the dopant's self-consistent potential mixes them. The scattering potential is the root-mean-square matrix element between those that first become nearly level, about 0.08 eV from the edge and 0.40 Å⁻¹ apart, times the cell's volume. Where a second band is nearly level at the same wavevector, the mean includes the element with it too, which may be zero by symmetry. In the Born approximation the rate of scattering between them goes as its square. It isn't a mobility, and says nothing of scattering between other states. It's left out where the dopant mixes them strongly with further levels. It hasn't been checked against measurements."], "members": [{"member": "B", "r²SCAN": 58.0, "TASK": 71.0, "LAK": 68.0}, {"member": "Al", "r²SCAN": 200.0, "TASK": 210.0, "LAK": 220.0}, {"member": "Ga", "r²SCAN": 200.0, "TASK": 220.0, "LAK": 220.0}, {"member": "In", "note": "In r²SCAN, TASK and LAK its effect on the Fermi level is uncertain. In r²SCAN, TASK and LAK it mixes so much with the band that its mass is rough.", "r²SCAN": 310.0, "TASK": 350.0, "LAK": 360.0}], "agreement": {"margin": 10.0, "all methods": {"on_each_member's_sign": {"agree": 4, "disagree": 0}, "on_each_pair's_order": {"agree": 5, "disagree": 0, "too_close_to_tell": 1}}, "TASK against r²SCAN": {"on_each_member's_sign": {"agree": 4, "disagree": 0}, "on_each_pair's_order": {"agree": 5, "disagree": 0, "too_close_to_tell": 1}, "mean_difference": 20.8, "mean_absolute_difference_as_percent_of_the_mean_size": 10.8, "mean_absolute_difference_in_changes_between_members_as_percent_of_their_mean_size": 12.8}, "LAK against r²SCAN": {"on_each_member's_sign": {"agree": 4, "disagree": 0}, "on_each_pair's_order": {"agree": 5, "disagree": 0, "too_close_to_tell": 1}, "mean_difference": 25.0, "mean_absolute_difference_as_percent_of_the_mean_size": 13.0, "mean_absolute_difference_in_changes_between_members_as_percent_of_their_mean_size": 15.9}}}, {"quantity": "the gap between the cell's own filled and empty bands, at the undoped lattice, in eV", "methods_and_checks": ["Plane-wave PAW calculations in VASP 6.6.1 (our patched build) of ordered supercells with the undoped lattice, on r²SCAN's structures (with rVV10 in a layered host), with no spin–orbit coupling. Our own script unfolds their bands onto the host's. It's over the k-points that were run, and counts the dopant's own bands. It's negative where they overlap, and isn't given where the carriers are clearly free or a band is partly filled."], "members": [{"member": "C", "r²SCAN": 0.558, "TASK": 0.762, "LAK": 0.932}, {"member": "N", "note": "It lowers its site's symmetry to the point group m. Another site or form lies close, and the other methods might prefer it. In r²SCAN, TASK and LAK it has a moment. In r²SCAN, TASK and LAK other states lie between the host's edges, so the cell's own gap is narrower.", "r²SCAN": 0.469, "TASK": 0.67, "LAK": 0.824}, {"member": "In", "note": "In r²SCAN, TASK and LAK its effect on the Fermi level is uncertain. In r²SCAN, TASK and LAK it mixes so much with the band that its mass is rough."}, {"member": "Sn", "r²SCAN": 0.545, "TASK": 0.746, "LAK": 0.92}, {"member": "Te", "note": "In r²SCAN, TASK and LAK its carriers are neither clearly free nor clearly bound. In r²SCAN, TASK and LAK a band edge isn't well defined.", "r²SCAN": 0.071, "TASK": 0.149, "LAK": 0.103}], "agreement": {"margin": 0.01, "all methods": {"on_each_member's_sign": {"agree": 4, "disagree": 0}, "on_each_pair's_order": {"agree": 6, "disagree": 0}}, "TASK against r²SCAN": {"on_each_member's_sign": {"agree": 4, "disagree": 0}, "on_each_pair's_order": {"agree": 6, "disagree": 0}, "mean_difference": 0.171, "mean_absolute_difference_as_percent_of_the_mean_size": 41.6, "mean_absolute_difference_in_changes_between_members_as_percent_of_their_mean_size": 24.6}, "LAK against r²SCAN": {"on_each_member's_sign": {"agree": 4, "disagree": 0}, "on_each_pair's_order": {"agree": 6, "disagree": 0}, "mean_difference": 0.284, "mean_absolute_difference_as_percent_of_the_mean_size": 69.1, "mean_absolute_difference_in_changes_between_members_as_percent_of_their_mean_size": 68.2}}}, {"quantity": "the scattering potential for electrons, in eV Å³", "methods_and_checks": ["Plane-wave PAW calculations in VASP 6.6.1 (our patched build) of ordered supercells with the undoped lattice, on r²SCAN's structures (with rVV10 in a layered host), with no spin–orbit coupling. Our own script unfolds their bands onto the host's. The array folds host states near the conduction edge onto each other, and the dopant's self-consistent potential mixes them. The scattering potential is the root-mean-square matrix element between those that first become nearly level, about 0.20 eV from the edge and 0.40 Å⁻¹ apart, times the cell's volume. Where a second band is nearly level at the same wavevector, the mean includes the element with it too, which may be zero by symmetry. In the Born approximation the rate of scattering between them goes as its square. It isn't a mobility, and says nothing of scattering between other states. It's left out where the dopant mixes them strongly with further levels. It hasn't been checked against measurements."], "members": [{"member": "C", "r²SCAN": 14.0, "TASK": 20.0, "LAK": 14.0}, {"member": "P", "r²SCAN": 38.0, "TASK": 45.0, "LAK": 41.0}, {"member": "As", "r²SCAN": 60.0, "TASK": 75.0, "LAK": 65.0}, {"member": "Sn", "r²SCAN": 2.0, "TASK": 2.0, "LAK": 2.0}, {"member": "Sb", "r²SCAN": 40.0, "TASK": 54.0, "LAK": 43.0}, {"member": "Bi", "r²SCAN": 88.0, "TASK": 120.0, "LAK": 100.0}], "agreement": {"margin": 10.0, "all methods": {"on_each_member's_sign": {"agree": 5, "disagree": 0, "too_close_to_tell": 1}, "on_each_pair's_order": {"agree": 14, "disagree": 0, "too_close_to_tell": 1}}, "TASK against r²SCAN": {"on_each_member's_sign": {"agree": 5, "disagree": 0, "too_close_to_tell": 1}, "on_each_pair's_order": {"agree": 14, "disagree": 0, "too_close_to_tell": 1}, "mean_difference": 12.3, "mean_absolute_difference_as_percent_of_the_mean_size": 30.6, "mean_absolute_difference_in_changes_between_members_as_percent_of_their_mean_size": 34.0}, "LAK against r²SCAN": {"on_each_member's_sign": {"agree": 5, "disagree": 0, "too_close_to_tell": 1}, "on_each_pair's_order": {"agree": 14, "disagree": 0, "too_close_to_tell": 1}, "mean_difference": 3.83, "mean_absolute_difference_as_percent_of_the_mean_size": 9.5, "mean_absolute_difference_in_changes_between_members_as_percent_of_their_mean_size": 13.2}}}, {"quantity": "the Fermi level's depth into the conduction band, in eV", "methods_and_checks": ["Plane-wave PAW calculations in VASP 6.6.1 (our patched build) of ordered supercells with the undoped lattice, on r²SCAN's structures (with rVV10 in a layered host), with no spin–orbit coupling. Our own script unfolds their bands onto the host's. The rise of the absorption edge, or of the Fermi level over the valence edge, missed our check: for 10 donors in oxides and GaN, HSE06's was always above the measured one, by a median of 0.24 eV, or 82%, and the meta-GGAs' by 0.23 to 0.29 eV. It had the right order in 39 of the 41 pairs of one lab's samples that differ by over 0.05 eV. Between two shapes of cell, for 120 donors and acceptors in r²SCAN, the dopant's effect on the Fermi level differed by a median of 0.006 eV (2% of its depth), and for one in ten by over 0.04 eV (9%). Its effect on the mass differed by under 4% of the mass for nine in ten."], "members": [{"member": "P", "r²SCAN": 0.227, "TASK": 0.27, "LAK": 0.202}, {"member": "As", "r²SCAN": 0.231, "TASK": 0.271, "LAK": 0.205}, {"member": "Sb", "r²SCAN": 0.233, "TASK": 0.277, "LAK": 0.209}, {"member": "Bi", "r²SCAN": 0.236, "TASK": 0.268, "LAK": 0.209}], "agreement": {"margin": 0.03, "all methods": {"on_each_member's_sign": {"agree": 4, "disagree": 0}, "on_each_pair's_order": {"agree": 0, "disagree": 0, "too_close_to_tell": 6}}, "TASK against r²SCAN": {"on_each_member's_sign": {"agree": 4, "disagree": 0}, "on_each_pair's_order": {"agree": 0, "disagree": 0, "too_close_to_tell": 6}, "mean_difference": 0.0398, "mean_absolute_difference_as_percent_of_the_mean_size": 17.2, "mean_absolute_difference_in_changes_between_members_as_percent_of_their_mean_size": null}, "LAK against r²SCAN": {"on_each_member's_sign": {"agree": 4, "disagree": 0}, "on_each_pair's_order": {"agree": 0, "disagree": 0, "too_close_to_tell": 6}, "mean_difference": -0.0255, "mean_absolute_difference_as_percent_of_the_mean_size": 11.0, "mean_absolute_difference_in_changes_between_members_as_percent_of_their_mean_size": null}}}, {"quantity": "the electrons' optical mass, in free electron masses", "methods_and_checks": ["Plane-wave PAW calculations in VASP 6.6.1 (our patched build) of ordered supercells with the undoped lattice, on r²SCAN's structures (with rVV10 in a layered host), with no spin–orbit coupling. Our own script unfolds their bands onto the host's. The masses missed our check against measured plasma energies: for 10 pairs of host and dopant, HSE06's median error was 32%, and the meta-GGAs' 19 to 34%. In HSE06, Mo in In₂O₃ got no mass, and counts as a miss. P in Ge was within 1%, Sn in In₂O₃ about 10% too light, C in GaAs 45% too heavy, and Nb in SrTiO₃ 65% too light. Two labs' masses for Al in ZnO themselves differ by a factor of 1.8. Between two shapes of cell, for 120 donors and acceptors in r²SCAN, the dopant's effect on the Fermi level differed by a median of 0.006 eV (2% of its depth), and for one in ten by over 0.04 eV (9%). Its effect on the mass differed by under 4% of the mass for nine in ten."], "members": [{"member": "P", "r²SCAN": 0.455, "TASK": 0.449, "LAK": 0.45}, {"member": "As", "r²SCAN": 0.454, "TASK": 0.448, "LAK": 0.451}, {"member": "Sb", "r²SCAN": 0.449, "TASK": 0.442, "LAK": 0.442}, {"member": "Bi", "r²SCAN": 0.452, "TASK": 0.447, "LAK": 0.453}], "agreement": {"margin": 0.04, "all methods": {"on_each_member's_sign": {"agree": 4, "disagree": 0}, "on_each_pair's_order": {"agree": 0, "disagree": 0, "too_close_to_tell": 6}}, "TASK against r²SCAN": {"on_each_member's_sign": {"agree": 4, "disagree": 0}, "on_each_pair's_order": {"agree": 0, "disagree": 0, "too_close_to_tell": 6}, "mean_difference": -0.006, "mean_absolute_difference_as_percent_of_the_mean_size": 1.3, "mean_absolute_difference_in_changes_between_members_as_percent_of_their_mean_size": null}, "LAK against r²SCAN": {"on_each_member's_sign": {"agree": 4, "disagree": 0}, "on_each_pair's_order": {"agree": 0, "disagree": 0, "too_close_to_tell": 6}, "mean_difference": -0.0035, "mean_absolute_difference_as_percent_of_the_mean_size": 0.9, "mean_absolute_difference_in_changes_between_members_as_percent_of_their_mean_size": null}}}, {"quantity": "the electrons' optical mass over that of the undoped host's rigid bands with as many, less one, in %", "methods_and_checks": ["Plane-wave PAW calculations in VASP 6.6.1 (our patched build) of ordered supercells with the undoped lattice, on r²SCAN's structures (with rVV10 in a layered host), with no spin–orbit coupling. Our own script unfolds their bands onto the host's. Between two shapes of cell, for 120 donors and acceptors in r²SCAN, the dopant's effect on the Fermi level differed by a median of 0.006 eV (2% of its depth), and for one in ten by over 0.04 eV (9%). Its effect on the mass differed by under 4% of the mass for nine in ten."], "members": [{"member": "P", "r²SCAN": 1.0, "TASK": 1.0, "LAK": 2.0}, {"member": "As", "r²SCAN": 1.0, "TASK": 1.0, "LAK": 2.0}, {"member": "Sb", "r²SCAN": 0.0, "TASK": -1.0, "LAK": 0.0}, {"member": "Bi", "r²SCAN": 1.0, "TASK": 0.0, "LAK": 2.0}], "agreement": {"margin": 8.0, "all methods": {"on_each_member's_sign": {"agree": 0, "disagree": 0, "too_close_to_tell": 4}, "on_each_pair's_order": {"agree": 0, "disagree": 0, "too_close_to_tell": 6}}, "TASK against r²SCAN": {"on_each_member's_sign": {"agree": 0, "disagree": 0, "too_close_to_tell": 4}, "on_each_pair's_order": {"agree": 0, "disagree": 0, "too_close_to_tell": 6}, "mean_difference": -0.5, "mean_absolute_difference_as_percent_of_the_mean_size": null, "mean_absolute_difference_in_changes_between_members_as_percent_of_their_mean_size": null}, "LAK against r²SCAN": {"on_each_member's_sign": {"agree": 0, "disagree": 0, "too_close_to_tell": 4}, "on_each_pair's_order": {"agree": 0, "disagree": 0, "too_close_to_tell": 6}, "mean_difference": 0.75, "mean_absolute_difference_as_percent_of_the_mean_size": null, "mean_absolute_difference_in_changes_between_members_as_percent_of_their_mean_size": null}}}]}